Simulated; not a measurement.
{"formula": "Nb6VSn", "space_group": "Pm-3", "property": "magnetic ground state among collinear orders", "method": {"name": "r²SCAN", "program": "dft", "known_error": "On metals of V to Ni other than oxides and halides in our tests, it told rightly whether a magnet has a net moment or is an antiferromagnet in 82 of 96, made strong magnets' net moments 14% too large on average, and gave moments to 13 of 22 that have no magnetic order. Its competing phases and elements may have used any of our builds. Put on one zero, their energies agreed within 0.13 meV per atom in nine of ten, but about one magnetic run in fifty ended in another state."}, "notes": ["The moments are spins alone, and a site's is that within a sphere whose radius is about 0.4 of its atom's shortest bond.", "The values with spin–orbit coupling rest on a further run, with no atom moved and the spins started along c. All the others leave it out.", "Moments that are too large can reverse the polarisation's sign, as they do in iron.", "In our tests r²SCAN made most magnetic metals' net moments too large, a few by over half. A weak moment can be several times too large, and even a large one may not be real."], "caution": "Some of these results are doubtful; see the notes after them.", "values": {"magnetic_order": "ferromagnetic", "kind_of_order_is_decided_in_this_method": true, "net_moment_μB_per_formula_unit": 0.7, "magnetisation_T": 0.057, "site_moments_μB": {"Nb": -0.06, "V": 1.22}, "spin_polarisation_at_fermi_level_percent": -27, "with_spin_orbit": {"sizes_of_spin_moments_μB": {"V": 1.22}, "net_spin_moment_μB_per_formula_unit": 0.73}, "without_it_on_the_same_k_points": {"sizes_of_spin_moments_μB": {"V": 1.23}, "net_spin_moment_μB_per_formula_unit": 0.73}, "list_of_orders": [{"order": "parallel spins", "energy_meV_per_magnetic_atom": 0}, {"order": "spins opposed in 1/6 of the V–V pairs at 5.24 Å", "energy_meV_per_magnetic_atom": 19.3}, {"order": "spins opposed in 1/3 of the V–V pairs at 5.24 Å", "energy_meV_per_magnetic_atom": 33}, {"order": "spins opposed in 2/3 of the V–V pairs at 5.24 Å (0.6 μB on V)", "energy_meV_per_magnetic_atom": 56}]}, "structure": {"cell": {"a": 5.237}, "sites": [["Nb", "6f", 0.2401, 0, 0.5], ["V", "1a", 0, 0, 0], ["Sn", "1b", 0.5, 0.5, 0.5]], "relaxed_in": "r²SCAN", "starting_structure": "a calculated one from the Alexandria database"}, "ground_state": {"method": "r²SCAN", "program": "dft", "energy_above_hull_meV_per_atom": 6}, "notes_on_the_results": {"notes": ["By their coarse meshes of k-points, the list's energies can be several meV off.", "The polarisation is averaged over about 0.1 eV, and is negative since it favours the minority spin.", "This is the lowest state found from six collinear starts. The list's distances and energies, per V, are from rougher runs with fewer k-points, on the structure relaxed from parallel spins. With the two compared states relaxed and with the full k-points, the best other state of short period (spins opposed in 1/3 of the pairs at 5.24 Å) lies 31 meV per V higher. An order that turns over less often, as with two layers up and two down, or unevenly, as with one spin in four, lies closer to parallel spins, at +19.8 meV per V with the full k-points, but isn't counted as the best other state. The list leaves out the state without moments, which lies at +62."]}}